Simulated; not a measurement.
{"material": "amorphous SiO₂/largely crystalline HfO₂ with an oxide layer of Ge, at 3.6×10¹⁴ cations/cm²", "family": "thinner and thicker dipole layers between amorphous silica and largely crystalline hafnia", "design": {"dopant": "Ge", "codopant": null, "share": 50, "cations": 4}, "added_cations_1e14_per_cm2": {"Ge": 3.63}, "method": "Learned potentials made this structure. NEP89 quenched the two films, and PET-MAD relaxed them, and then, with every mass set to 25 u, melted the middle of the stack at 5000 K, held it at 3200 K for 4.5 ps, cooled it to 1400 K in 9 ps and then to 100 K, and relaxed it. r²SCAN at 500 eV (PAW, Γ point, dipole correction) then relaxed it for up to 12 steps, towards 0.12 eV/Å. Atoms tagged 0 stayed where the potentials put them, and those tagged 2 moved as one body. The undoped stacks' and crystalline oxides' values were calculated beforehand in the DFT code, with the same PAW files. A threshold shift is the vacuum step of a blank, which is the same stack with a layer of HfO₂, less this stack's. The blank's layer has as many cations as this one. What HSE06 adds to the blank is taken from a blank with eight. No cell was tested for whether bonds still join the silica to the hafnia.", "check_against_measurements": "At this dose the method failed its check. With La, Al and Y, mean shifts from the blank were 0.165 V off, where predicting no shift gives 0.166, though the three came out in the measured order. From the stack with no layer, which wasn't the check's zero, they were 0.05 V off. The measured values were interpolated or scaled from other doses, and the other elements and quantities are unchecked at this one. No measured shift was compared for Ge.", "limits": "There is no silicon channel, gate metal or fixed charge, and the layer was put at the interface by hand. The potentials have no explicit long-range electrostatics. PET-MAD's energies favour large dipoles more than r²SCAN's do, so it probably exaggerates differences between layers. The slab's free faces can set its gap. The melt's height is fixed by an assumed volume for each oxide, which the added thickness mostly repeats.", "note": "This is one small glass. Its step scatters from glass to glass by 0.6 to 1.2 V, depending on the layer, so only the mean of many is a prediction. A state's shares are as the DFT code divides it among the atoms, and another division would give other shares.", "zero_of_the_shifts": "The blank only adds HfO₂ to HfO₂, which should shift nothing, yet its vacuum step lies 0.21 ± 0.05 V from that of the stack with no layer, for an unknown cause. So the zero of these shifts is unsure by about that much, and those from the blank were mostly more negative than the measured ones.", "threshold_shift_of_all_cells_V": {"mean": 0.013, "standard_error": 0.075, "cells": 125, "mean_from_the_stack_with_no_layer": 0.232}, "r2SCAN": {"vacuum_step_hafnia_less_silica_eV": -2.236, "slab_gap_eV": 3.961, "highest_filled_state_shares": {"Si": 0.0, "O": 0.95, "Hf": 0.05, "Ge": 0.0}, "lowest_empty_state_shares": {"Si": 0.01, "O": 0.55, "Hf": 0.17, "Ge": 0.26}, "threshold_shift_V": 0.263, "largest_force_left_eV_per_angstrom": 0.047, "dopants": {"Ge": {"effective_coordination_number": 4.07, "oxygen_bond_angstrom": 1.775, "share_of_its_oxygens_on_Si": 0.29, "share_of_its_oxygens_on_Hf": 0.64}}, "Si_O_Si_bridges": 43, "oxygens_on_one_Si": 10, "O_O_bonds": 0}, "structure_from_the_learned_potentials": {"cell_angstrom": [10.5, 10.5, 28.0], "elements": "Si O O O O O Si Si Si O O Si O O O O Si O Si O O Si Si O O O Si O O Si O O Si Si O Si O Si O O Si Si Si O O O O O Si O O O O O O O O O Si O O O Si O Si O Si O O O Si O Hf Hf Hf O O O O O O O O O O O O Hf Hf Hf O O Hf Hf Hf O Hf Hf O Hf Hf O O O O O Hf O O O Hf Hf O Hf O O O Hf O Hf O O O O O O O O Hf O O O O O O Hf Hf Hf O Hf O O O O O Ge O Ge Ge O O O O Ge O O", "tags": "111000101110100101011000000101000111100011001001010100101011011010010101222211222112211111121122212121211122111121112212211112222212212122211122111111111111", "positions_angstrom": [[9.5, 5.791, 11.448], [8.928, 5.473, 9.97], [5.563, 9.057, 10.278], [1.648, 9.165, 5.717], [3.771, 7.743, 5.339], [7.476, 1.032, 5.98], [2.673, 2.181, 12.322], [8.667, 5.42, 8.394], [7.546, 7.899, 15.057], [3.33, 2.356, 13.787], [6.26, 3.557, 11.103], [5.131, 8.196, 6.126], [0.819, 8.928, 13.136], [7.151, 5.95, 8.274], [3.136, 3.356, 7.283], [4.176, 2.74, 16.51], [9.757, 3.975, 6.371], [8.74, 4.673, 12.352], [4.71, 3.02, 7.255], [3.794, 2.42, 11.158], [1.973, 4.302, 9.509], [0.182, 9.459, 6.333], [2.316, 7.725, 6.036], [6.136, 0.165, 8.003], [9.752, 8.157, 5.996], [8.655, 4.036, 7.56], [6.038, 0.501, 6.443], [3.294, 9.276, 11.874], [9.465, 2.635, 5.566], [1.835, 4.642, 11.119], [4.958, 1.707, 6.317], [1.26, 6.576, 5.616], [10.224, 6.617, 6.181], [4.359, 8.35, 11.103], [5.96, 5.588, 16.712], [5.225, 2.514, 10.398], [7.047, 3.258, 13.853], [5.891, 5.716, 7.285], [1.317, 1.88, 8.584], [0.708, 3.971, 7.088], [6.329, 10.335, 9.598], [3.927, 6.207, 12.987], [0.189, 0.71, 8.743], [9.818, 6.382, 7.752], [9.072, 9.934, 12.241], [0.458, 9.828, 7.909], [9.933, 0.17, 5.618], [5.804, 1.029, 10.529], [9.016, 1.282, 6.334], [1.547, 3.274, 11.937], [6.062, 6.858, 6.111], [10.351, 0.523, 10.286], [9.345, 1.273, 7.954], [4.539, 5.926, 8.176], [3.483, 7.577, 9.984], [2.402, 7.455, 7.646], [9.353, 7.302, 12.047], [9.585, 5.311, 5.443], [2.223, 9.772, 12.982], [3.084, 5.394, 11.854], [4.741, 8.423, 7.697], [6.037, 8.59, 15.125], [9.693, 8.631, 12.943], [5.104, 2.772, 8.799], [8.899, 0.444, 11.024], [5.697, 9.625, 5.62], [1.774, 3.389, 8.153], [0.591, 5.609, 11.356], [5.662, 4.224, 6.685], [4.21, 0.02, 16.667], [3.788, 7.325, 8.453], [7.907, 10.249, 9.932], [4.398, 4.489, 22.221], [7.898, 9.742, 22.239], [6.147, 1.825, 21.124], [7.898, 0.71, 20.846], [2.523, 6.987, 19.035], [8.067, 7.701, 16.593], [6.149, 8.448, 22.608], [4.399, 3.236, 20.636], [7.901, 8.491, 20.654], [2.355, 9.818, 18.745], [6.526, 7.05, 18.938], [6.145, 5.637, 22.653], [6.144, 0.391, 22.66], [7.04, 3.148, 17.571], [7.175, 10.078, 18.06], [6.471, 4.905, 14.878], [4.438, 6.247, 18.172], [4.176, 8.611, 15.752], [5.747, 1.441, 18.984], [4.398, 0.709, 20.839], [3.221, 1.4, 15.489], [1.044, 8.244, 18.315], [4.397, 9.744, 22.236], [0.897, 0.71, 20.84], [0.897, 4.491, 22.226], [4.53, 3.118, 18.421], [4.4, 8.489, 20.652], [0.977, 0.9, 18.472], [7.896, 4.489, 22.224], [8.499, 4.96, 16.149], [2.647, 0.394, 22.657], [9.016, 1.552, 16.428], [0.76, 2.975, 17.741], [5.651, 4.711, 18.99], [2.649, 7.079, 21.133], [9.644, 3.197, 22.599], [4.885, 7.267, 12.186], [8.83, 8.594, 14.324], [4.347, 10.184, 18.676], [8.011, 8.356, 18.436], [9.65, 8.45, 22.609], [7.875, 1.434, 18.106], [9.765, 7.392, 18.992], [4.587, 8.37, 17.783], [7.898, 5.965, 20.841], [9.647, 1.828, 21.128], [1.331, 1.145, 16.24], [9.649, 7.08, 21.134], [2.649, 5.638, 22.654], [7.331, 6.513, 14.256], [10.322, 9.826, 18.102], [9.618, 1.617, 19.1], [3.552, 6.535, 16.315], [2.649, 3.198, 22.592], [0.893, 3.237, 20.642], [9.649, 0.393, 22.661], [2.648, 1.826, 21.122], [7.897, 3.238, 20.639], [0.494, 6.276, 14.562], [9.647, 5.638, 22.654], [0.899, 5.962, 20.84], [9.448, 4.766, 18.764], [0.898, 8.488, 20.652], [7.495, 4.981, 18.103], [0.898, 9.744, 22.235], [6.148, 7.08, 21.132], [6.146, 3.196, 22.593], [0.902, 4.692, 18.779], [3.081, 4.59, 18.459], [4.8, 5.225, 13.893], [4.399, 5.962, 20.835], [2.648, 8.45, 22.606], [1.873, 0.767, 12.441], [10.134, 5.21, 15.675], [2.915, 1.715, 18.988], [1.942, 6.774, 15.503], [7.624, 3.301, 12.219], [0.813, 5.764, 16.974], [8.468, 1.9, 11.58], [0.191, 3.626, 15.056], [1.753, 8.311, 16.36], [0.001, 2.366, 16.214], [3.083, 9.952, 14.41], [3.014, 7.19, 14.018]]}, "structure_after_r2SCAN": {"cell_angstrom": [10.5, 10.5, 28.0], "elements": "Si O O O O O Si Si Si O O Si O O O O Si O Si O O Si Si O O O Si O O Si O O Si Si O Si O Si O O Si Si Si O O O O O Si O O O O O O O O O Si O O O Si O Si O Si O O O Si O Hf Hf Hf O O O O O O O O O O O O Hf Hf Hf O O Hf Hf Hf O Hf Hf O Hf Hf O O O O O Hf O O O Hf Hf O Hf O O O Hf O Hf O O O O O O O O Hf O O O O O O Hf Hf Hf O Hf O O O O O Ge O Ge Ge O O O O Ge O O", "tags": "111000101110100101011000000101000111100011001001010100101011011010010101222211222112211111121122212121211122111121112212211112222212212122211122111111111111", "positions_angstrom": [[9.541, 5.689, 11.43], [8.958, 5.394, 9.959], [5.615, 8.994, 10.237], [1.648, 9.165, 5.717], [3.771, 7.743, 5.339], [7.476, 1.032, 5.98], [2.705, 2.059, 12.277], [8.667, 5.42, 8.394], [7.645, 7.627, 14.931], [3.384, 2.191, 13.736], [6.292, 3.494, 11.073], [5.131, 8.196, 6.126], [0.874, 8.784, 13.045], [7.151, 5.95, 8.274], [3.136, 3.356, 7.283], [4.413, 2.363, 16.35], [9.757, 3.975, 6.371], [8.802, 4.535, 12.312], [4.71, 3.02, 7.255], [3.817, 2.305, 11.114], [1.983, 4.276, 9.501], [0.182, 9.459, 6.333], [2.316, 7.725, 6.036], [6.136, 0.165, 8.003], [9.752, 8.157, 5.996], [8.655, 4.036, 7.56], [6.038, 0.501, 6.443], [3.373, 9.206, 11.811], [9.465, 2.635, 5.566], [1.867, 4.547, 11.108], [4.958, 1.707, 6.317], [1.26, 6.576, 5.616], [10.224, 6.617, 6.181], [4.433, 8.268, 11.062], [6.084, 5.195, 16.574], [5.253, 2.449, 10.372], [7.143, 2.993, 13.752], [5.891, 5.716, 7.285], [1.317, 1.88, 8.584], [0.708, 3.971, 7.088], [6.373, 10.281, 9.571], [4.061, 6.042, 12.863], [0.189, 0.71, 8.743], [9.818, 6.382, 7.752], [9.117, 9.852, 12.228], [0.458, 9.828, 7.909], [9.933, 0.17, 5.618], [5.872, 0.979, 10.509], [9.016, 1.282, 6.334], [1.588, 3.17, 11.922], [6.062, 6.858, 6.111], [10.399, 0.436, 10.276], [9.345, 1.273, 7.954], [4.539, 5.926, 8.176], [3.495, 7.523, 9.986], [2.402, 7.455, 7.646], [9.376, 7.211, 11.98], [9.585, 5.311, 5.443], [2.268, 9.637, 12.898], [3.17, 5.262, 11.764], [4.741, 8.423, 7.697], [6.124, 8.281, 15.011], [9.741, 8.521, 12.878], [5.104, 2.772, 8.799], [8.943, 0.33, 10.982], [5.697, 9.625, 5.62], [1.774, 3.389, 8.153], [0.632, 5.515, 11.377], [5.662, 4.224, 6.685], [4.31, -0.348, 16.54], [3.788, 7.325, 8.453], [7.95, 10.138, 9.895], [4.552, 4.027, 22.043], [8.052, 9.279, 22.061], [6.302, 1.362, 20.946], [8.052, 0.247, 20.668], [2.63, 6.519, 18.86], [8.178, 7.325, 16.442], [6.303, 7.985, 22.43], [4.553, 2.774, 20.458], [8.055, 8.028, 20.475], [2.48, 9.383, 18.61], [6.678, 6.642, 18.773], [6.3, 5.174, 22.475], [6.298, -0.072, 22.482], [7.225, 2.742, 17.427], [7.329, 9.664, 17.903], [6.599, 4.663, 14.723], [4.594, 5.834, 17.986], [4.25, 8.271, 15.608], [5.916, 1.017, 18.821], [4.552, 0.246, 20.661], [3.363, 1.091, 15.353], [1.184, 7.824, 18.161], [4.551, 9.281, 22.058], [1.051, 0.248, 20.661], [1.052, 4.028, 22.048], [4.72, 2.707, 18.259], [4.554, 8.026, 20.474], [1.119, 0.468, 18.276], [8.05, 4.026, 22.046], [8.629, 4.633, 15.972], [2.802, -0.069, 22.479], [9.176, 1.126, 16.266], [0.917, 2.569, 17.567], [5.826, 4.296, 18.843], [2.803, 6.616, 20.955], [9.798, 2.734, 22.421], [4.981, 7.158, 12.104], [8.9, 8.433, 14.268], [4.471, 9.781, 18.514], [8.172, 7.955, 18.277], [9.805, 7.987, 22.431], [8.036, 1.017, 17.932], [9.915, 6.949, 18.825], [4.693, 7.964, 17.62], [8.052, 5.502, 20.663], [9.801, 1.365, 20.95], [1.472, 0.754, 16.067], [9.803, 6.618, 20.956], [2.804, 5.175, 22.476], [7.468, 6.265, 14.093], [10.456, 9.395, 17.925], [9.777, 1.181, 18.924], [3.676, 6.119, 16.151], [2.803, 2.735, 22.413], [1.047, 2.774, 20.464], [9.803, -0.07, 22.482], [2.802, 1.364, 20.944], [8.051, 2.775, 20.461], [0.632, 5.919, 14.4], [9.802, 5.175, 22.476], [1.053, 5.499, 20.662], [9.62, 4.33, 18.591], [1.052, 8.025, 20.474], [7.666, 4.572, 17.95], [1.052, 9.281, 22.057], [6.302, 6.617, 20.954], [6.3, 2.733, 22.415], [1.078, 4.293, 18.597], [3.252, 4.152, 18.277], [4.955, 5.036, 13.715], [4.553, 5.5, 20.657], [2.802, 7.987, 22.428], [1.899, 0.642, 12.403], [10.268, 4.832, 15.488], [3.089, 1.261, 18.803], [2.075, 6.391, 15.365], [7.685, 3.173, 12.12], [0.96, 5.354, 16.792], [8.527, 1.811, 11.455], [0.303, 3.239, 14.89], [1.899, 7.932, 16.217], [0.141, 1.973, 16.045], [3.17, 9.714, 14.301], [3.136, 6.966, 13.928]]}, "run_times": ["melt and quench of 2 cells with the learned potential PET-MAD, 64 runs (156 atoms): 2,518 to 5,607 s each on 4 vCPUs (AMD EPYC, Intel Xeon).", "r²SCAN relaxation, 128 runs (156 atoms): 89 to 1,239 s each on 16 vCPUs (AMD EPYC, Intel Xeon).", "HSE06 single point, 3 runs (156 atoms): 444 to 1,556 s each on 16 vCPUs (AMD EPYC, Intel Xeon)."]}